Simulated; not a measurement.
{"material": "amorphous SiO₂/largely crystalline HfO₂ with an oxide layer of 75% Ga and 25% Tl", "family": "dipole layers between amorphous silica and largely crystalline hafnia", "design": {"dopant": "Tl", "codopant": "Ga", "share": 75}, "added_cations_1e14_per_cm2": {"Ga": 5.44, "Tl": 1.81}, "method": "Learned potentials made this structure. NEP89 quenched the two films, and PET-MAD relaxed them, and then, with every mass set to 25 u, melted the middle of the stack at 5000 K, held it at 3200 K for 4.5 ps, cooled it to 1400 K in 9 ps and then to 100 K, and relaxed it. r²SCAN at 500 eV (PAW, Γ point, dipole correction) then relaxed it for up to 12 steps, towards 0.12 eV/Å. Atoms tagged 0 stayed where the potentials put them, and those tagged 2 moved as one body. The undoped stacks' and crystalline oxides' values were calculated beforehand in the DFT code, with the same PAW files. A threshold shift is the vacuum step of a blank, which is the same stack with a layer of HfO₂, less this stack's.", "check_against_measurements": "This method missed its check: for six elements, differences between mean shifts were 0.32 V off, where 0.25 was allowed and predicting no change gives 0.44. That supports a large change's direction, and not its size. The other quantities are unchecked. No measured shift was compared for Ga. No measured shift was compared for Tl.", "limits": "There is no silicon channel, gate metal or fixed charge, and the layer was put at the interface by hand. The potentials have no explicit long-range electrostatics. PET-MAD's energies favour large dipoles more than r²SCAN's do, so it probably exaggerates differences between layers. The slab's free faces can set its gap. The melt's height is fixed by an assumed volume for each oxide, which the added thickness mostly repeats.", "note": "This is one small glass. Its step scatters from glass to glass by 0.6 to 1.2 V, depending on the layer, so only the mean of many is a prediction. A state's shares are as the DFT code divides it among the atoms, and another division would give other shares.", "zero_of_the_shifts": "The blank only adds HfO₂ to HfO₂, which should shift nothing, yet its vacuum step lies 0.26 ± 0.05 V from that of the stack with no layer, for an unknown cause. So the zero of these shifts is unsure by about that much, and those from the blank were mostly more negative than the measured ones.", "threshold_shift_of_all_cells_V": {"mean": -0.435, "standard_error": 0.077, "cells": 125, "mean_from_the_stack_with_no_layer": -0.174}, "r2SCAN": {"vacuum_step_hafnia_less_silica_eV": 0.204, "slab_gap_eV": 3.634, "highest_filled_state_shares": {"O": 0.95, "Si": 0.0, "Hf": 0.05, "Ga": 0.0, "Tl": 0.0}, "lowest_empty_state_shares": {"O": 0.54, "Si": 0.03, "Hf": 0.06, "Ga": 0.31, "Tl": 0.07}, "threshold_shift_V": -1.23, "largest_force_left_eV_per_angstrom": 0.076, "dopants": {"Ga": {"effective_coordination_number": 3.74, "oxygen_bond_angstrom": 1.858, "share_of_its_oxygens_on_Si": 0.3, "share_of_its_oxygens_on_Hf": 0.65}, "Tl": {"effective_coordination_number": 3.17, "oxygen_bond_angstrom": 2.662, "share_of_its_oxygens_on_Si": 0.38, "share_of_its_oxygens_on_Hf": 0.62}}, "Si_O_Si_bridges": 45, "oxygens_on_one_Si": 6, "O_O_bonds": 0}, "structure_from_the_learned_potentials": {"cell_angstrom": [10.5, 10.5, 29.0], "elements": "O Si O Si O O O O O O Si O Si O O O O Si O Si O O O Si O O Si O O O O Si Si Si O O Si O Si O O O O O O O Si Si Si O Si O Si Si O Si O O O O Si O Si Si O O O O O O Si O O Hf O O O O O O O Hf O O Hf O O Hf Hf Hf Hf O O O O O Hf O O O O O Hf O Hf Hf Hf O Hf O Hf Hf O O O Hf O Hf Hf O O O O Hf O O O O O O Hf O O Hf O O Hf O O Hf Hf O O O Ga Ga O O O O Ga O O Tl O O Ga Ga O O Tl Ga", "tags": "100011000101101101011011100110011111000111001110001001111000010000000100112112122211122211122211212112212121122112112112212212222112221121122211111111111111111111", "positions_angstrom": [[9.765, 6.094, 11.063], [8.499, 0.38, 6.65], [6.005, 5.307, 8.242], [9.253, 5.872, 7.185], [7.133, 2.017, 12.284], [6.846, 3.737, 10.269], [2.183, 1.842, 8.431], [8.112, 10.235, 8.093], [0.698, 2.908, 6.51], [6.249, 9.002, 9.49], [9.8, 2.844, 7.357], [7.633, 7.336, 10.766], [0.954, 1.596, 9.513], [5.594, 0.103, 7.624], [1.857, 5.057, 10.437], [9.202, 0.611, 11.324], [1.512, 9.627, 8.099], [6.603, 8.544, 10.993], [10.091, 1.973, 8.694], [9.114, 7.228, 10.085], [4.319, 4.16, 9.862], [7.318, 10.379, 5.638], [6.83, 0.993, 9.964], [3.391, 4.813, 10.966], [5.204, 8.185, 11.62], [7.854, 5.862, 6.353], [1.434, 7.113, 6.336], [0.302, 9.534, 12.747], [2.903, 8.233, 10.081], [1.994, 0.681, 6.07], [9.397, 4.352, 7.724], [0.647, 9.379, 14.355], [10.353, 9.946, 11.242], [1.345, 3.919, 11.522], [9.467, 6.167, 13.885], [9.869, 9.05, 15.263], [5.011, 2.874, 6.435], [5.503, 6.865, 6.135], [4.252, 7.87, 6.142], [3.894, 6.194, 11.65], [1.586, 0.141, 14.778], [0.993, 0.185, 10.338], [9.069, 6.907, 8.448], [4.816, 9.271, 5.427], [9.868, 8.644, 10.385], [2.882, 3.747, 12.136], [6.907, 3.61, 11.903], [2.5, 8.381, 8.491], [2.096, 2.129, 6.826], [8.59, 2.023, 6.628], [3.644, 7.859, 11.49], [5.71, 4.23, 5.854], [5.738, 3.947, 9.118], [9.518, 5.338, 12.488], [8.193, 4.417, 12.428], [7.6, 0.75, 11.385], [0.293, 4.342, 12.632], [1.685, 7.072, 7.955], [0.053, 6.23, 6.217], [9.991, 10.393, 6.344], [1.025, 9.971, 6.569], [5.543, 4.114, 12.59], [6.66, 10.376, 8.805], [6.28, 5.552, 6.641], [3.852, 8.416, 7.609], [5.303, 1.534, 5.553], [3.381, 3.003, 6.401], [5.571, 2.79, 7.98], [1.128, 8.597, 5.741], [0.938, 2.599, 10.77], [5.718, 0.02, 6.0], [2.946, 6.941, 5.65], [0.942, 5.13, 16.135], [0.019, 6.774, 15.716], [6.337, 9.25, 21.753], [2.993, 5.436, 17.957], [1.044, 7.818, 19.83], [6.335, 4.004, 21.755], [4.511, 10.487, 19.856], [8.088, 3.678, 23.566], [8.087, 8.929, 23.566], [4.585, 5.118, 22.048], [2.796, 8.161, 17.977], [1.298, 0.013, 19.923], [8.406, 8.843, 17.114], [9.836, 9.252, 21.75], [1.094, 1.235, 23.513], [8.086, 10.366, 22.04], [1.278, 4.264, 17.949], [2.64, 1.534, 19.341], [7.948, 4.247, 17.734], [9.839, 1.277, 21.559], [4.588, 1.235, 23.513], [2.833, 4.005, 21.755], [3.876, 6.183, 14.588], [8.007, 0.667, 19.754], [4.587, 10.365, 22.041], [6.173, 5.517, 17.919], [1.084, 3.675, 23.573], [7.796, 4.36, 15.762], [6.617, 6.627, 13.684], [6.336, 6.528, 21.564], [2.836, 7.781, 23.145], [8.353, 7.87, 19.094], [2.835, 2.528, 23.14], [4.587, 4.112, 18.436], [9.836, 2.531, 23.141], [4.682, 7.796, 19.651], [1.095, 9.241, 18.407], [1.082, 8.928, 23.567], [1.086, 5.116, 22.048], [9.87, 6.566, 19.437], [4.464, 1.231, 15.109], [2.838, 1.282, 21.553], [8.9, 2.49, 17.67], [2.869, 6.733, 19.49], [4.582, 3.676, 23.569], [6.516, 6.867, 19.35], [4.544, 9.204, 18.2], [9.839, 4.0, 21.754], [8.079, 1.238, 23.51], [1.196, 5.271, 19.811], [1.092, 6.488, 23.517], [1.085, 10.368, 22.04], [5.498, 0.488, 17.645], [2.841, 6.531, 21.561], [2.834, 9.256, 21.758], [9.836, 6.527, 21.563], [8.088, 6.487, 23.519], [4.173, 9.194, 15.776], [6.114, 1.36, 19.406], [6.334, 1.278, 21.554], [4.587, 8.925, 23.566], [6.337, 7.779, 23.145], [4.531, 5.316, 19.991], [2.919, 2.962, 17.803], [9.836, 7.784, 23.142], [6.37, 8.42, 17.799], [2.637, 0.188, 17.673], [6.334, 2.53, 23.138], [8.088, 5.117, 22.046], [4.586, 6.485, 23.523], [1.498, 7.978, 14.808], [4.406, 2.571, 19.779], [5.783, 0.181, 15.845], [5.114, 5.709, 13.411], [10.464, 7.677, 17.543], [8.038, 5.405, 19.876], [0.764, 2.402, 19.012], [8.457, 7.018, 16.182], [7.724, 5.939, 14.876], [3.035, 8.497, 12.808], [7.121, 9.789, 11.913], [3.983, 1.251, 12.657], [7.467, 10.15, 15.837], [9.798, 5.072, 18.073], [3.388, 7.9, 14.586], [3.044, 0.292, 15.85], [6.384, 3.029, 18.321], [9.84, 10.231, 17.904], [9.13, 1.778, 15.314], [9.606, 1.344, 18.957]]}, "structure_after_r2SCAN": {"cell_angstrom": [10.5, 10.5, 29.0], "elements": "O Si O Si O O O O O O Si O Si O O O O Si O Si O O O Si O O Si O O O O Si Si Si O O Si O Si O O O O O O O Si Si Si O Si O Si Si O Si O O O O Si O Si Si O O O O O O Si O O Hf O O O O O O O Hf O O Hf O O Hf Hf Hf Hf O O O O O Hf O O O O O Hf O Hf Hf Hf O Hf O Hf Hf O O O Hf O Hf Hf O O O O Hf O O O O O O Hf O O Hf O O Hf O O Hf Hf O O O Ga Ga O O O O Ga O O Tl O O Ga Ga O O Tl Ga", "tags": "100011000101101101011011100110011111000111001110001001111000010000000100112112122211122211122211212112212121122112112112212212222112221121122211111111111111111111", "positions_angstrom": [[9.745, 6.117, 10.954], [8.499, 0.38, 6.65], [6.005, 5.307, 8.242], [9.253, 5.872, 7.185], [7.087, 2.018, 12.285], [6.809, 3.714, 10.274], [2.183, 1.842, 8.431], [8.112, 10.235, 8.093], [0.698, 2.908, 6.51], [6.292, 8.987, 9.472], [9.8, 2.844, 7.357], [7.569, 7.315, 10.774], [0.952, 1.616, 9.512], [5.594, 0.103, 7.624], [1.817, 5.076, 10.356], [9.162, 0.665, 11.244], [1.512, 9.627, 8.099], [6.556, 8.548, 11.009], [10.091, 1.973, 8.694], [9.036, 7.26, 10.05], [4.289, 4.163, 9.81], [7.318, 10.379, 5.638], [6.777, 0.993, 9.963], [3.351, 4.854, 10.88], [5.085, 8.384, 11.554], [7.854, 5.862, 6.353], [1.434, 7.113, 6.336], [0.19, 9.388, 12.536], [2.842, 8.254, 10.057], [1.994, 0.681, 6.07], [9.397, 4.352, 7.724], [0.428, 9.413, 14.154], [10.263, 9.958, 11.112], [1.312, 3.975, 11.487], [9.292, 6.347, 13.66], [9.563, 9.263, 14.94], [5.011, 2.874, 6.435], [5.503, 6.865, 6.135], [4.252, 7.87, 6.142], [3.903, 6.235, 11.526], [1.328, 0.231, 14.451], [0.96, 0.195, 10.29], [9.069, 6.907, 8.448], [4.816, 9.271, 5.427], [9.726, 8.714, 10.214], [2.853, 3.836, 12.095], [6.856, 3.612, 11.914], [2.5, 8.381, 8.491], [2.096, 2.129, 6.826], [8.59, 2.023, 6.628], [3.579, 7.892, 11.455], [5.71, 4.23, 5.854], [5.738, 3.947, 9.118], [9.454, 5.385, 12.379], [8.16, 4.433, 12.338], [7.564, 0.759, 11.381], [0.245, 4.419, 12.567], [1.685, 7.072, 7.955], [0.053, 6.23, 6.217], [9.991, 10.393, 6.344], [1.025, 9.971, 6.569], [5.487, 4.112, 12.583], [6.66, 10.376, 8.805], [6.28, 5.552, 6.641], [3.852, 8.416, 7.609], [5.303, 1.534, 5.553], [3.381, 3.003, 6.401], [5.571, 2.79, 7.98], [1.128, 8.597, 5.741], [0.954, 2.614, 10.77], [5.718, 0.02, 6.0], [2.946, 6.941, 5.65], [0.722, 5.1, 15.597], [-0.297, 6.757, 15.56], [6.048, 9.566, 21.207], [2.681, 5.702, 17.459], [0.806, 8.17, 19.348], [6.046, 4.319, 21.208], [4.232, 10.824, 19.321], [7.798, 3.993, 23.019], [7.798, 9.244, 23.02], [4.296, 5.433, 21.502], [2.523, 8.438, 17.448], [0.984, 0.362, 19.4], [8.18, 9.164, 16.673], [9.547, 9.567, 21.203], [0.804, 1.551, 22.966], [7.796, 10.682, 21.493], [1.032, 4.465, 17.487], [2.454, 1.832, 18.84], [7.713, 4.573, 17.36], [9.55, 1.592, 21.012], [4.298, 1.551, 22.966], [2.544, 4.32, 21.209], [3.714, 6.218, 14.524], [7.717, 0.875, 19.272], [4.298, 10.681, 21.494], [5.902, 5.825, 17.395], [0.795, 3.991, 23.026], [7.617, 4.582, 15.373], [6.36, 6.774, 13.336], [6.047, 6.843, 21.017], [2.546, 8.097, 22.598], [8.06, 8.211, 18.665], [2.546, 2.844, 22.594], [4.338, 4.412, 17.898], [9.547, 2.846, 22.594], [4.395, 8.109, 19.14], [0.847, 9.582, 17.899], [0.792, 9.244, 23.02], [0.797, 5.431, 21.501], [9.63, 6.956, 18.931], [4.232, 1.38, 14.534], [2.549, 1.597, 21.006], [8.766, 2.92, 17.562], [2.589, 7.032, 18.962], [4.293, 3.991, 23.022], [6.224, 7.19, 18.821], [4.277, 9.499, 17.692], [9.55, 4.316, 21.207], [7.79, 1.554, 22.964], [0.864, 5.596, 19.288], [0.803, 6.803, 22.97], [0.796, 10.683, 21.493], [5.228, 0.795, 17.112], [2.552, 6.847, 21.014], [2.545, 9.571, 21.212], [9.546, 6.843, 21.016], [7.799, 6.803, 22.972], [3.971, 9.404, 15.407], [5.872, 1.662, 18.873], [6.045, 1.593, 21.008], [4.298, 9.24, 23.02], [6.048, 8.095, 22.598], [4.267, 5.637, 19.441], [2.705, 3.219, 17.272], [9.547, 8.099, 22.596], [6.104, 8.729, 17.307], [2.409, 0.468, 17.186], [6.045, 2.846, 22.592], [7.799, 5.433, 21.499], [4.297, 6.8, 22.976], [1.239, 8.046, 14.731], [4.19, 2.903, 19.267], [5.576, 0.422, 15.35], [4.928, 5.712, 13.337], [10.163, 8.06, 17.147], [7.809, 5.685, 19.289], [0.611, 2.733, 18.633], [8.127, 7.282, 15.858], [7.485, 6.193, 14.561], [2.859, 8.44, 12.736], [7.13, 9.786, 11.904], [3.919, 1.317, 12.157], [7.272, 10.48, 15.366], [9.602, 5.606, 17.367], [3.128, 7.92, 14.524], [2.842, 0.505, 15.38], [6.135, 3.312, 17.766], [9.594, 10.62, 17.449], [9.091, 1.964, 15.195], [9.431, 1.622, 18.742]]}, "run_times": ["melt and quench of 2 cells with the learned potential PET-MAD, 64 runs (162 atoms): 3,101 to 7,456 s each on 4 vCPUs (AMD EPYC, Intel Xeon).", "r²SCAN relaxation, 126 runs (162 atoms): 112 to 1,014 s each on 16 vCPUs (AMD EPYC, Intel Xeon).", "HSE06 single point, 4 runs (162 atoms): 435 to 557 s each on 16 vCPUs (AMD EPYC)."]}